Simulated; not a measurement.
{"formula": "TlSn2Cl6", "space_group": "C2/m", "property": "plasma frequency and Fermi velocity", "method": {"name": "r²SCAN+rVV10", "program": "The DFT code and BoltzTraP2 26.3.1", "known_error": "In our tests on 28 metals, its plasma frequencies missed the measured ones by 13% in the median and were mostly too high, most of all in the magnets Fe and FeSn, at 1.7 and 2.6 times the measured."}, "notes": ["BoltzTraP2 interpolated the bands from 573 irreducible k-points. The sums over the Fermi surface are at 300 K, without spin–orbit coupling. The plasma frequency is Drude's, unscreened. All electrons are taken to have one mean free path λ, which isn't calculated. Correlations that make electrons heavier are left out."], "caution": "Some of these results are doubtful; see the notes after them.", "structure": {"cell": {"a": 12.559, "b": 5.226, "c": 9.827, "beta": 120.52}, "sites": [["Tl", "2a", 0, 0, 0], ["Sn", "4i", 0.1972, 0, 0.6675], ["Cl", "4i", 0.007, 0, 0.6826], ["Cl", "4i", 0.2916, 0, 0.3657], ["Cl", "4i", 0.3345, 0, 0.9587]], "relaxed_in": "r²SCAN+rVV10", "starting_structure": "a calculated one from the Alexandria database"}, "values": {"plasma_frequency_eV": 2.76, "rms_fermi_velocity_1e5_m_per_s": 8.01, "resistivity_times_mean_free_path_1e-16_ohm_m2": 51.4, "lowest_plasma_frequency_eV": 0.1, "highest_plasma_frequency_eV": 4.78, "resistivity_times_mean_free_path_along_best_axis_1e-16_ohm_m2": 17.2, "resistivity_times_mean_free_path_along_worst_axis_1e-16_ohm_m2": null}, "ground_state": {"method": "r²SCAN+rVV10", "program": "dft", "energy_above_hull_meV_per_atom": 127, "magnetic_order": "none"}, "notes_on_the_results": {"notes": ["The plasma frequency is 4.78 eV along b, 0.16 at 2° from c and 0.10 at 2° from the normal to the bc plane, with a root mean square of 2.76. On their own k-mesh, these sums have 0.14 states per eV and atom at the Fermi level.", "The resistivity times λ is 17.2 × 10⁻¹⁶ Ω m² along b, 16000 at 3° from c and 37000 at 3° from the normal to the bc plane, with a harmonic mean of 51.4. A product of over 999 isn't given as a value, since it is only rough, and the k-mesh's noise can make it far too low.", "A plasma frequency under 0.2 eV may be mostly the k-mesh's noise.", "Its free electrons move almost only along one direction. Such a metal often opens a gap by a Peierls distortion, which needs a larger cell or less symmetry than the relaxation allows.", "The remaining notes are on the crystal's structure and ground state.", "The crystal's relaxation moved far from the starting structure.", "In our runs, under 1% of the halogen-rich crystals that began from a measured structure were metals without moments. So the real crystal may distort, split its valences or take moments, and have a gap, though HSE06 seldom opened one in such a metal's own structure."]}, "run_times": {"this_property": ["r²SCAN+rVV10 single point with band energies, 5 runs (9 atoms, 192 k-points): from 6 s (bands at 85 k-points) to 20 s (bands at 573 k-points) on 16 vCPUs, summing to 57 s.", "BoltzTraP2, band interpolation and Boltzmann transport, 3 runs (9 atoms, 2 bands): from 2 s (85 irreducible k-points) to 2 s (573 irreducible k-points) on 4 vCPUs (AMD EPYC), summing to 6 s.", "Together these used 16 vCPU-minutes."]}}